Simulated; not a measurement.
{"formula": "KCrS2", "space_group": "R-3m", "property": "effective masses", "method": {"name": "r²SCAN without spin–orbit coupling or phonons, as the bare bands' conductivity masses, averaged over each edge's carriers at 300 K", "program": "The DFT code and BoltzTraP2 26.3.1", "known_error": "We have no test on magnets, whose masses depend strongly on the functional."}, "notes": ["A carrier's mass is the harmonic mean over directions.", "The distance to the next band is the least at one k-point, among the states within 0.1 eV of the edge.", "A density-of-states mass is that of one band with both spins which would hold as many carriers.", "The moments are held in their order, which a real crystal may have lost at 300 K. Another order, even of nearly the same energy, can halve or double a heavy mass.", "Coordinates of k are in the reciprocal axes of the conventional cell.", "The remaining notes are on the crystal's structure and ground state.", "r²SCAN can choose the wrong magnetic order, or give one to a crystal that really has none."], "caution": "Some of these results are doubtful; see the notes after them.", "structure": {"cell": {"a": 3.649, "c": 21.251}, "sites": [["K", "3a", 0, 0, 0], ["Cr", "3b", 0, 0, 0.5], ["S", "6c", 0, 0, 0.2261]], "relaxed_in": "r²SCAN", "starting_structure": "a measured one from the Crystallography Open Database"}, "values": {"electron_mass_mₑ": 0.67, "electron_masses_by_direction_mₑ": {"in the ab plane": 0.56, "along c": 1.1}, "electron_density_of_states_mass_mₑ": 1.4, "effective_density_of_conduction_states_at_300_K_per_cm3": 4.3e+19, "conduction_bottom_at": "near k = (0.24, 0, 0.95)", "distance_to_the_next_conduction_band_of_its_spin_eV": 0.52, "distance_to_the_conduction_bottom_of_the_other_spin_eV": 0.28, "hole_mass_mₑ": 2.6, "hole_masses_by_direction_mₑ": {"in the ab plane": 2.1, "along c": 4.8}, "hole_density_of_states_mass_mₑ": 5.7, "effective_density_of_valence_states_at_300_K_per_cm3": 3.4e+20, "valence_top_at": "near k = (0.07, 0.07, 1.5)", "distance_to_the_next_valence_band_of_its_spin_eV": 0.0, "distance_to_the_valence_top_of_the_other_spin_eV": 0.17}, "ground_state": {"method": "r²SCAN", "program": "dft", "energy_above_hull_meV_per_atom": 0, "magnetic_order": "ferromagnetic", "kind_of_order_is_decided_in_this_method": false}, "notes_on_the_results": {"notes": ["HSE06 puts the valence top at Γ, so the holes' masses may differ from these.", "The remaining notes are on the crystal's structure and ground state.", "The magnetic order is undecided, since the lowest states are too close to rank with confidence.", "The gap depends on the order: in r²SCAN and on the same k-points, another state, with opposed spins and no net moment, has a gap that is 0.19 eV wider.", "Without a U, the gap in r²SCAN of a compound with moments on an open d shell can be several times too narrow."]}, "run_times": {"this_property": ["r²SCAN single point with band energies, 5 runs (4 atoms, 512 k-points, spin-polarised): from 6 s (bands at 2 k-points) to 18 s (bands at 248 k-points) on 4 vCPUs (AMD EPYC), summing to 61 s.", "r²SCAN single point with band energies, 2 runs (4 atoms, 512 k-points, bands at 320 k-points, spin-polarised): 8 s each on 16 vCPUs (AMD EPYC).", "BoltzTraP2, band interpolation and Boltzmann transport (4 atoms, 8 bands, 665 irreducible k-points): 45 s on 4 vCPUs (Intel Xeon).", "Together these used 11 vCPU-minutes."]}}